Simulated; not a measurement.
{"material": "amorphous Al₅₅Zr₂₉Si₁₆ oxynitride with 22% N", "family": "amorphous high-κ oxides", "design": {"base": "Al", "second": "Si", "second_percent": 16, "third": "Zr", "third_percent": 29, "fourth": null, "fourth_percent": 0, "nitrogen": 22}, "nominal_atomic_percent": {"Al": 21.53, "N": 13.39, "O": 47.46, "Si": 6.26, "Zr": 11.35}, "method": "One cell of this glass, which learned potentials quenched from the melt and DFT then relaxed. One cell's values scatter about the glass's. Springs kept the hot anions from pairing. So fast a quench leaves more disorder than a real glass has, and the composition may really crystallise or unmix. VASP then calculated the cells in r²SCAN+rVV10 at one k-point, without spin. A cell counts as relaxed if no force is over 0.15 eV/Å. A learned potential proposes how the ions follow a strain or a field, and directions in which it slides are pinned. That can leave one cell's modulus a fifth too high. The moduli are Voigt's averages, an upper bound. Neighbours are counted within 1.32 times the cation's usual distance to its three nearest anions, and their means are over the cations. The mean bond length averages each kind of bond's median. The formation energy is from the elements' crystals and molecules, whose runs had their own cutoff and k-meshes, with no correction. The electrons' responses are plain r²SCAN's. The spectrum is of independent electrons on a finer mesh, with the empty bands raised by HSE06's shift. Tauc's line is fitted where α is 30,000 to 200,000 per cm, and no gap is given where it ends well below the cells' lowest transitions. The index is at 633 nm, from ε∞ in a finite field, with that spectrum's dispersion.", "check_against_measurements": {"summary": "Against measurements on dense films and bulk glasses of oxides and oxynitrides, this method's mean error, and its root-mean-square error in a change, were: density 1% low and 5% (45 cases); Young's modulus 18% low and 21% (29 cases); index 1% high and 3% (34 cases); dielectric constant κ 3% low and 37% (76 cases); Tauc gap 13% low and 23% (31 cases, and 1 with no value). Over amorphous materials of all sorts, they were 1% high and 2% for 50 bond lengths, and 1% high and 13% for 53 coordination numbers. No formation energy or thermal conductivity was compared.", "properties": {"density": {"bar": "met", "least_change_taken_as_resolved": "12%"}, "Young's modulus": {"bar": "missed, with an error in a change of 21% (23% among films), against a bar of 11% and 64% for predicting no change", "least_change_taken_as_resolved": "26%"}, "refractive index": {"bar": "missed, with an error in a change of 4.1% among films, against a bar of 3.5% and 19% for predicting no change", "least_change_taken_as_resolved": "7%"}, "dielectric constant κ": {"bar": "missed, with an error in a change of 37% (45% among films), against a bar of 15% and 90% for predicting no change", "least_change_taken_as_resolved": "57%"}, "Tauc gap": {"bar": "missed, with an error in a change of 23%, against a bar of 9% and 39% for predicting no change", "least_change_taken_as_resolved": "26%"}, "mean bond length": {"bar": "missed, with an error in a change of 2.7% among films, against a bar of 2% and 22% for predicting no change", "least_change_taken_as_resolved": "4%"}, "mean coordination number": {"bar": "missed, with an error in a change of 13% (15% among films), against a bar of 10% and 69% for predicting no change", "least_change_taken_as_resolved": "17%"}}}, "atoms_in_the_cell": {"Al": 21, "N": 13, "O": 46, "Si": 6, "Zr": 11}, "density_g_per_cm3": 3.914, "youngs_modulus_gpa": 164.941, "mean_coordination": 4.895, "mean_bond_length_angstrom": 1.926, "formation_energy_ev_per_atom": -2.849, "bulk_modulus_gpa": 125.316, "shear_modulus_gpa": 64.398, "failures": [], "structure_from_the_learned_potential": {"cubic_cell_side_angstrom": 10.405, "positions_angstrom": {"Al": [[6.678, 2.716, 9.287], [2.394, 3.654, 5.083], [8.45, 10.294, 6.98], [3.611, 8.108, 6.038], [0.386, 9.138, 5.163], [5.444, 10.329, 6.073], [0.177, 6.946, 2.823], [1.812, 1.375, 1.441], [3.351, 5.402, 2.393], [0.335, 5.863, 9.014], [4.076, 0.669, 3.53], [3.985, 2.868, 2.141], [4.911, 7.897, 3.644], [4.637, 3.66, 7.84], [1.919, 6.385, 4.445], [8.189, 7.979, 3.816], [5.376, 5.242, 0.196], [2.314, 0.515, 6.117], [0.25, 1.618, 3.895], [7.393, 7.307, 1.456], [0.371, 4.287, 2.69]], "N": [[7.02, 5.62, 0.883], [1.581, 5.712, 2.715], [1.331, 8.424, 2.381], [7.179, 0.412, 5.703], [9.057, 7.717, 2.195], [8.264, 3.363, 9.858], [3.842, 4.106, 3.709], [3.893, 4.392, 0.975], [4.381, 9.494, 2.728], [9.925, 8.864, 9.723], [4.424, 9.442, 10.304], [1.852, 0.196, 7.939], [7.04, 8.668, 0.215]], "O": [[6.358, 7.106, 7.467], [1.961, 2.33, 6.229], [8.922, 1.753, 4.338], [3.364, 4.963, 8.466], [6.309, 2.605, 7.518], [6.608, 7.727, 3.088], [1.858, 6.881, 9.485], [5.63, 4.149, 9.25], [1.889, 10.184, 0.531], [0.963, 0.387, 4.872], [0.066, 6.733, 7.513], [9.554, 5.79, 10.248], [4.223, 6.916, 2.211], [4.899, 10.094, 7.743], [8.58, 0.44, 0.298], [9.102, 9.494, 4.283], [5.746, 5.821, 5.12], [2.102, 8.993, 5.973], [8.104, 7.144, 5.383], [0.892, 4.215, 8.719], [5.14, 8.71, 5.37], [1.181, 3.202, 1.295], [9.801, 3.62, 6.379], [6.413, 3.315, 4.779], [5.209, 1.666, 2.541], [7.8, 4.989, 6.538], [3.472, 7.085, 4.634], [3.993, 0.7, 5.313], [7.315, 0.095, 2.814], [4.624, 6.747, 9.842], [3.598, 7.612, 7.708], [9.246, 3.972, 1.704], [9.712, 5.39, 3.808], [9.096, 1.461, 7.413], [0.138, 0.995, 2.188], [5.954, 1.368, 10.15], [0.708, 1.905, 9.676], [0.435, 7.409, 4.686], [9.898, 9.298, 6.739], [3.498, 2.481, 8.525], [1.594, 5.168, 5.638], [7.6, 9.628, 8.358], [3.277, 1.884, 0.535], [4.19, 3.934, 6.16], [0.937, 3.193, 3.972], [2.716, 1.608, 2.95]], "Si": [[8.338, 9.458, 9.824], [8.012, 0.386, 4.206], [8.419, 4.782, 0.44], [5.126, 4.287, 4.856], [3.337, 6.504, 8.848], [6.908, 6.32, 6.186]], "Zr": [[0.828, 8.75, 8.194], [9.589, 2.247, 0.495], [2.485, 3.589, 9.987], [10.357, 9.371, 1.394], [0.507, 2.401, 7.677], [5.691, 8.509, 8.896], [7.814, 2.825, 6.145], [3.434, 0.53, 9.255], [9.819, 5.592, 5.809], [3.166, 8.565, 1.391], [5.937, 0.068, 1.245]]}}, "structure_relaxed_by_dft": {"cubic_cell_side_angstrom": 10.407, "positions_angstrom": {"Al": [[6.676, 2.711, 9.284], [2.398, 3.653, 5.086], [8.455, 10.295, 6.992], [3.62, 8.111, 6.041], [0.39, 9.137, 5.173], [5.451, 10.329, 6.08], [0.166, 6.934, 2.826], [1.803, 1.374, 1.437], [3.356, 5.407, 2.392], [0.328, 5.875, 9.015], [4.08, 0.679, 3.531], [3.977, 2.867, 2.127], [4.912, 7.9, 3.647], [4.639, 3.655, 7.836], [1.92, 6.391, 4.448], [8.191, 7.985, 3.822], [5.371, 5.247, 0.191], [2.323, 0.514, 6.119], [0.26, 1.616, 3.901], [7.39, 7.315, 1.46], [0.365, 4.291, 2.697]], "N": [[7.011, 5.626, 0.88], [1.587, 5.71, 2.721], [1.321, 8.404, 2.371], [7.189, 0.404, 5.707], [9.056, 7.732, 2.198], [8.262, 3.361, 9.866], [3.844, 4.101, 3.703], [3.887, 4.396, 0.969], [4.386, 9.502, 2.73], [9.936, 8.875, 9.727], [4.435, 9.438, 10.313], [1.861, 0.204, 7.939], [7.043, 8.674, 0.217]], "O": [[6.344, 7.094, 7.472], [1.962, 2.326, 6.223], [8.936, 1.75, 4.345], [3.368, 4.962, 8.454], [6.314, 2.609, 7.514], [6.607, 7.722, 3.094], [1.856, 6.878, 9.484], [5.63, 4.147, 9.251], [1.903, 10.195, 0.535], [0.975, 0.378, 4.872], [0.063, 6.729, 7.503], [9.55, 5.799, 10.249], [4.223, 6.923, 2.207], [4.908, 10.09, 7.745], [8.57, 0.452, 0.299], [9.117, 9.497, 4.291], [5.74, 5.809, 5.125], [2.101, 8.987, 5.983], [8.093, 7.152, 5.388], [0.888, 4.226, 8.734], [5.148, 8.713, 5.367], [1.173, 3.197, 1.295], [9.811, 3.627, 6.384], [6.426, 3.308, 4.771], [5.206, 1.668, 2.526], [7.806, 4.989, 6.542], [3.472, 7.097, 4.63], [4.0, 0.697, 5.314], [7.318, 0.086, 2.824], [4.62, 6.747, 9.844], [3.597, 7.619, 7.71], [9.245, 3.985, 1.704], [9.717, 5.406, 3.805], [9.102, 1.461, 7.415], [0.142, 0.986, 2.199], [5.926, 1.369, 10.137], [0.707, 1.896, 9.675], [0.436, 7.415, 4.686], [9.903, 9.301, 6.747], [3.491, 2.485, 8.522], [1.597, 5.168, 5.634], [7.6, 9.632, 8.365], [3.271, 1.896, 0.538], [4.192, 3.914, 6.155], [0.937, 3.195, 3.972], [2.714, 1.602, 2.945]], "Si": [[8.342, 9.462, 9.831], [8.021, 0.385, 4.214], [8.409, 4.788, 0.436], [5.127, 4.273, 4.846], [3.338, 6.505, 8.843], [6.902, 6.315, 6.186]], "Zr": [[0.839, 8.765, 8.192], [9.594, 2.258, 0.501], [2.484, 3.593, 9.982], [10.342, 9.365, 1.41], [0.509, 2.403, 7.679], [5.701, 8.504, 8.901], [7.828, 2.833, 6.143], [3.451, 0.537, 9.264], [9.824, 5.603, 5.814], [3.166, 8.581, 1.399], [5.937, 0.065, 1.244]]}}, "run_times": ["melt and quench on the learned potential PET-MAD-S 1.6 (with VASP's single points, to correct its pressure), 6 runs (97 atoms): 2,854 to 3,010 s each on 4 vCPUs (Intel Xeon).", "r²SCAN+rVV10 relaxation in VASP, 6 runs (97 atoms): 163 to 582 s each on 16 vCPUs (AMD EPYC, Intel Xeon).", "r²SCAN response to a field in VASP, 4 runs (97 atoms): 814 to 1,372 s each on 16 vCPUs (AMD EPYC, Intel Xeon).", "r²SCAN+rVV10 force constants in VASP, 4 runs (97 atoms): 406 to 808 s each on 16 vCPUs (AMD EPYC).", "r²SCAN+rVV10 elastic constants in VASP, 6 runs (97 atoms): 509 to 1,161 s each on 16 vCPUs (AMD EPYC, Intel Xeon).", "HSE06 levels in VASP, 4 runs (97 atoms): 140 to 175 s each on 16 vCPUs (AMD EPYC, Intel Xeon).", "r²SCAN optical spectrum in VASP, 4 runs (97 atoms): 318 to 655 s each on 16 vCPUs (AMD EPYC, Intel Xeon)."]}